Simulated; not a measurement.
{"step": "CH2C* → CH2* + C*", "face": "β-Mo₂N(001)", "about": "Part of a network of reactions for the thermal atomic layer deposition of Mo2N on itself. The slab was cut from the crystal at rev-vdW-DF2's lattice (a = 4.244, c = 7.987 Å), and is 10.3 Å thick, with its lowest 67% of atoms held and Mo and N outermost. In rev-vdW-DF2 it had the lowest surface energy of 12 endings with the film's own formula, of 8 low-index faces that aren't polar, each in its smallest cell. In rev-vdW-DF2's tests of this slab with Cl, CO and an adatom, a finer k-mesh than the energies' moved an energy of adsorption by up to 0.03 eV (1.3%), a wider cell (where the site was the same) by 0.01 eV (0.4%), and more held layers by 0.01 eV (0.6%), where the percentages are of those energies' mean size. In rev-vdW-DF2 3.5% of the bulk crystal's phonon modes are imaginary, down to 125i cm⁻¹, so it may distort, though this slab didn't. By that functional's static energies this ending would take up more N wherever the film is stable, so a lone fragment here binds to a face that would probably be partly covered. Vibrations are taken on a rigid slab, so by the reduced mass the stretch of a bond to one of its N, other than H's, can be a quarter or more too low. The film is taken to be this form of the crystal, though it may grow in another, or be amorphous.", "method": "Plane-wave PAW DFT in our DFT code. rev-vdW-DF2 made the structures and vibrations, from starts that learned potentials proposed, and r²SCAN+rVV10, optB88-vdW and RPBE are single points on those structures. optB88-vdW is close kin to rev-vdW-DF2, so their agreement shows little, and RPBE has no dispersion, so it binds large fragments too weakly. A star marks what is adsorbed. Each fragment is alone in its cell on a clean face, where a film that grows is crowded and rough. Energies are electronic, with no zero-point energy unless they say so. The slab is Mo72N36, with its lowest 72 atoms held, in a cell of 1.08 nm² by 25 Å, with a dipole correction. Its k-mesh is 2×2 shifted for structures and 3×3 shifted for energies, which are extrapolated from a Gaussian smearing of 0.2 eV. Each energy had a search for lower electronic states. rev-vdW-DF2's also tested for a magnet, and the other methods have spin only where it found one. Wavenumbers are with the slab held still, so by the reduced mass the stretch of a bond to one of its atoms is too low, by up to about half where that atom is much the lighter. Reactants and products are each at their lowest found, and apart, from runs that aren't among those timed here. Atoms count as bonded within 1.22 times the sum of their covalent radii plus 0.1 Å, and hollows of different stacking aren't told apart.", "search": "The learned potential PET-MAD began 18 scans and 40 guesses with the bonds half made, and refined the lowest, which it also tried at 24 other places. Another learned potential climbed from 32 copies of the lowest tops. DFT tried 2 of the lowest paths, and a lower one may exist. Moves between sites and conformers are taken to be faster than the step. One calculator jumped between all these structures, which is the likely cause of any warning on its trajectory's energy.", "known_errors": ["Against 15 barriers of small molecules on Ru, Rh, Ir and NiAl, derived from measurements (three are those of functionals that match molecular beams, one of them RPBE), the mean absolute error was 0.41 eV (46% of the mean size) in rev-vdW-DF2, 0.50 (55%) in r²SCAN+rVV10, 0.35 (39%) in optB88-vdW and 0.16 (18%) in RPBE. On average rev-vdW-DF2 put the 7 from the gas 0.56 eV (77%) too low, the 5 splittings on the surface 0.29 eV (31%) too low and the 3 recombinations 0.28 eV (22%) too high. In rev-vdW-DF2, 29 differences between them of over 0.2 eV (0.87 on average) were 58% off, and 86% had the right sign. So rev-vdW-DF2 missed our pass mark (0.2 eV and 25%, with differences under 50% off and 85% right in sign). RPBE met it. Trends between faces are barely tested. No measured case had a halogen, a precursor or a large ligand, or was on Mo or a silicide.", "A random 162 steps were searched again on PET-MAD alone, about three times as hard and from another seed. In rev-vdW-DF2 its top was over 0.1 eV lower (about 14% of a typical barrier) in 24, and that much higher in 11. Only 10 of the lower ones were converged saddles that lead to the products, and those were at most 0.5 eV lower.", "As a test of the program alone, VASP made r²SCAN+rVV10 single points on the same structures for 1099 steps of smaller fragments without spin. Its barriers differed from our DFT code's by a mean 0.004 eV (0.6% of their mean size), and by at most 0.03."], "outcome": "The top is a saddle that was converged on DFT's forces, with a negative curvature along its mode. DFT relaxations from its two sides gave the structures before and after it. Those could stop at 0.05 eV/Å, so either may be a shelf and no true minimum.", "top_above_the_reactants_eV": {"rev-vdW-DF2": 1.21, "r²SCAN+rVV10": 1.27, "optB88-vdW": 1.21, "RPBE": 1.27, "range": "0.06 eV, 5% of their mean size (0.06 eV without RPBE)"}, "reaction_energy_eV": {"rev-vdW-DF2": -0.21, "r²SCAN+rVV10": -0.18, "optB88-vdW": -0.12, "RPBE": 0.02, "range": "0.23 eV, 174% of their mean size (0.09 eV without RPBE)", "signs": "too near zero to tell"}, "rates": {"about": "By transition-state theory, at kT/h over the highest in free energy of the top and the two sides, with no tunnelling, diffusion or count of equivalent paths. Where two fragments meet, a constant is per site, and is to be multiplied by both coverages. The adsorbate's atoms vibrate harmonically on a rigid slab, with imaginary modes and those under 50 cm⁻¹ raised to that, which understates the entropy of what is loosely bound.", "°C": [200, 300, 400], "forward": {"rev-vdW-DF2_zero_point_change_to_the_top_eV": -0.07, "rev-vdW-DF2_prefactor_over_the_top_at_300_°C_per_s": "9.8e+12", "log10_rate_constant_per_s": {"rev-vdW-DF2": [0.8, 3.0, 4.5], "r²SCAN+rVV10": [0.1, 2.4, 4.0], "optB88-vdW": [0.8, 3.0, 4.5], "RPBE": [0.2, 2.5, 4.1], "range": [0.7, 0.6, 0.5], "range_without_RPBE": [0.7, 0.6, 0.5]}}, "backward": {"rev-vdW-DF2_zero_point_change_to_the_top_eV": 0.06, "rev-vdW-DF2_prefactor_over_the_top_at_300_°C_per_s": "8.9e+12", "log10_rate_constant_per_s": {"rev-vdW-DF2": [-2.8, 0.0, 1.9], "r²SCAN+rVV10": [-3.2, -0.4, 1.6], "optB88-vdW": [-1.9, 0.7, 2.6], "RPBE": [-1.0, 1.4, 3.2], "range": [2.2, 1.8, 1.6], "range_without_RPBE": [1.3, 1.1, 1.0]}}}, "in_rev-vdW-DF2": {"apart": {"CH2C*": "C to 4 Mo; C to 1 Mo", "CH2*": "C to 4 Mo; H to 1 Mo", "C*": "C to 5 Mo"}, "along_the_path": {"before": {"eV_against_the_top_on_the_structures_mesh": -1.23, "parting_C1–C2_Å": 1.44, "bonded": "C to 4 Mo; C to 1 Mo"}, "top": {"eV_against_the_top_on_the_structures_mesh": 0.0, "parting_C1–C2_Å": 2.19, "bonded": "C to 5 Mo; C to 1 Mo"}, "after": {"eV_against_the_top_on_the_structures_mesh": -1.27, "parting_C1–C2_Å": 3.87, "bonded": "C to 5 Mo; C to 2 Mo"}}, "at_the_top": {"bonds_to_the_slab_Å": {"C1–Mo(s)": [2.11, 2.11, 2.14, 2.16, 2.49], "C2–Mo(s)": [2.03]}, "own_bonds_Å": {"C2–H3": 1.1, "C2–H4": 1.1}, "bader_charge_e": -1.43, "bader_charges_e": {"C1": -1.13, "C2": -0.35, "H3": 0.03, "H4": 0.03}, "work_function_eV": {"clean": 4.15, "with_it": 4.16}, "d_band_centre_of_the_bonded_atoms_when_clean_eV": -0.33, "largest_move_of_a_slab_atom_Å": 0.17, "wavenumbers_cm-1": "330i 177 264 485 508 562 564 691 832 1336 2965 3057", "structure_Å": "C1 0.00 0.00 0.36; C2 1.18 1.15 1.80; H3 1.70 0.37 2.38; H4 0.41 1.66 2.39; Mo(s) -0.05 -0.05 -2.13; Mo(s) 1.49 1.47 -0.18; Mo(s) -1.46 -1.45 -0.22; Mo(s) -1.44 1.42 -0.25; Mo(s) 1.40 -1.45 -0.26"}}, "run_times": ["a search for a fragment's poses with the learned potential PET-MAD (112 atoms): 216 s on 16 vCPUs (Intel Xeon).", "a search for a step's saddles with the learned potential PET-MAD (112 atoms): 1,208 s on 16 vCPUs (Intel Xeon).", "rev-vdW-DF2 search for a saddle and its ends in our DFT code, with the learned potential PET-MAD choosing the steps (112 atoms): 2,221 s on 16 vCPUs (Intel Xeon).", "rev-vdW-DF2 relaxation of a slab in our DFT code (108 atoms): 56 s on 16 vCPUs (AMD EPYC).", "rev-vdW-DF2 single point on a slab in our DFT code, with a search for lower electronic states, 3 runs (108 to 112 atoms): 35 to 552 s each on 16 vCPUs (AMD EPYC, Intel Xeon).", "r²SCAN+rVV10 single point on a slab in our DFT code, with a search for lower electronic states, 2 runs (108 to 112 atoms): 219 to 332 s each on 16 vCPUs (AMD EPYC, Intel Xeon).", "optB88-vdW single point on a slab in our DFT code, with a search for lower electronic states, 2 runs (108 to 112 atoms): 102 to 247 s each on 16 vCPUs (AMD EPYC, Intel Xeon).", "RPBE single point on a slab in our DFT code, with a search for lower electronic states, 2 runs (108 to 112 atoms): 73 to 180 s each on 16 vCPUs (AMD EPYC, Intel Xeon).", "searches for saddles and their ends with a learned potential, and not DFT (112 atoms): 33 s on one shared H100.", "rev-vdW-DF2 force constants of an adsorbate by finite differences in our DFT code (112 atoms): 1,252 s on 16 vCPUs (Intel Xeon)."]}